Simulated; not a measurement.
{"formula": "Mg4Ir2Au", "space_group": "I4/mmm", "property": "plasma frequency and Fermi velocity", "method": {"name": "r²SCAN", "program": "The DFT code and BoltzTraP2 26.3.1", "known_error": "In our tests on 28 metals, its plasma frequencies missed the measured ones by 13% in the median and were mostly too high, most of all in the magnets Fe and FeSn, at 1.7 and 2.6 times the measured."}, "notes": ["BoltzTraP2 interpolated the bands from 2728 irreducible k-points. The sums over the Fermi surface are at 300 K, without spin–orbit coupling. The plasma frequency is Drude's, unscreened. All electrons are taken to have one mean free path λ, which isn't calculated. Correlations that make electrons heavier are left out."], "values": {"plasma_frequency_eV": 4.66, "rms_fermi_velocity_1e5_m_per_s": 7.03, "resistivity_times_mean_free_path_1e-16_ohm_m2": 16.6, "lowest_plasma_frequency_eV": 2.22, "highest_plasma_frequency_eV": 5.49, "resistivity_times_mean_free_path_along_best_axis_1e-16_ohm_m2": 12.0, "resistivity_times_mean_free_path_along_worst_axis_1e-16_ohm_m2": 69.9}, "structure": {"cell": {"a": 6.276, "c": 6.203}, "sites": [["Mg", "8f", 0.25, 0.25, 0.25], ["Ir", "4c", 0, 0.5, 0], ["Au", "2a", 0, 0, 0]], "relaxed_in": "r²SCAN", "starting_structure": "a calculated one from the Alexandria database"}, "ground_state": {"method": "r²SCAN", "program": "dft", "energy_above_hull_meV_per_atom": 60, "magnetic_order": "none"}, "notes_on_the_results": {"notes": ["The plasma frequency is 5.49 eV in the ab plane and 2.22 along c, with a root mean square of 4.66. On their own k-mesh, these sums have 0.29 states per eV and atom at the Fermi level.", "The resistivity times λ is 12.0 × 10⁻¹⁶ Ω m² in the ab plane and 69.9 along c, with a harmonic mean of 16.6."]}, "run_times": {"this_property": ["r²SCAN single point with band energies, 2 runs (7 atoms, 8×8×8 k-mesh): 16 s (bands at 66 k-points) and 23 s (bands at 163 k-points) on 4 vCPUs (Intel Xeon).", "r²SCAN single point with band energies, 8 runs (7 atoms, 8×8×8 k-mesh): from 7 s to 23 s (both of those: bands at 320 k-points) on 16 vCPUs, summing to 97 s.", "BoltzTraP2, band interpolation and Boltzmann transport, 5 runs (7 atoms, 3 bands): from 7 s (66 irreducible k-points) to 54 s (2,728 irreducible k-points) on 4 vCPUs (Intel Xeon), summing to 90 s.", "Together these used 34 vCPU-minutes."]}}